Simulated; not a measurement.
{"formula": "MgCrNi6", "space_group": "P4/mmm", "property": "magnetocrystalline anisotropy and orbital moments", "method": {"name": "r²SCAN with spin–orbit coupling, in the projected form, by second variation, summed by tetrahedra", "program": "dft", "known_error": "On 20 ferromagnetic metals in our tests, given their measured structures and orders, it had the measured easy direction for 16 and the anisotropy constant within a factor of two for 10, but another order can reverse its sign. r²SCAN has no unique form for spins that can tilt. On 60 random magnets with small cells, in the DFT code but with smearing, older PAW data and coarser k-meshes, the spin–orbit part in its multicollinear form, which we trust less, differed from the projected form's by a median of 21%, and had the other sign for 6. In the projected form, second variation came within 10% of self-consistent runs for 56 of the 58 of those that had both."}, "notes": ["The anisotropy is for 0 K, and includes the dipolar energy. We haven't tested the orbital moments against measurements.", "The remaining notes are on the crystal's structure and ground state.", "r²SCAN puts the magnetic metals Cr, Fe and Co too low in energy beside many of their compounds, so one that has been made can seem unstable, most of all where that element is among its competing phases.", "r²SCAN can give a metal moments that are too large, or that the real one lacks, and can choose the wrong order."], "caution": "Some of these results are doubtful; see the notes after them.", "values": {"anisotropy_constant_MJ_per_m3": -0.14, "anisotropy_energy_meV_per_magnetic_atom": -0.038, "easy_plane_at_right_angles_to": "c", "direction_is_clear_of_the_k_point_error": true, "spin_magnetisation_T": 0.07, "orbital_moments_μB": {"spins along c": {"Cr": 0.003, "Ni1": 0.027, "Ni2": 0.028, "Ni3": 0.03}, "spins along a": {"Cr": -0.002, "Ni1": 0.043, "Ni2": 0.023, "Ni3": 0.028}}}, "structure": {"cell": {"a": 3.558, "c": 7.124}, "sites": [["Mg", "1a", 0, 0, 0], ["Cr", "1b", 0, 0, 0.5], ["Ni", "1c", 0.5, 0.5, 0], ["Ni", "1d", 0.5, 0.5, 0.5], ["Ni", "4i", 0, 0.5, 0.259]], "relaxed_in": "r²SCAN", "starting_structure": "a calculated one, made by putting other elements into a structure from the Materials Project or the Crystallography Open Database and relaxing it with the learned potential PET-OMat"}, "ground_state": {"method": "r²SCAN", "program": "dft", "energy_above_hull_meV_per_atom": 48, "magnetic_order": "ferrimagnetic"}, "notes_on_the_results": {"notes": ["In the calculated order, spins are parallel out to 3.56 Å, and opposed in all of the Cr–Ni1 pairs at 4.36 Å and in none of the Cr–Cr pairs at 5.03 Å. That leaves out the Ni atoms with smaller moments. An element's sites are numbered as they come in the structure. The real crystal's pattern can be another.", "Spin–orbit coupling is added to the collinear state by second variation. In r²SCAN the spin moments within atomic spheres are Cr 2.32, Ni1 −0.52, Ni2 −0.22, Ni3 −0.35 μB. The magnetic atoms are taken to be those of Cr and Ni1.", "The spins lie in the plane at right angles to c. Along c they cost 0.0383 meV per magnetic atom more, so K = −0.136 MJ/m³, to within about 0.048 from the k-points and how they are summed.", "In meV per magnetic atom, the energy along a less that along c is made of +0.0047 from spin–orbit coupling in second variation with smearing, −0.0270 from removing the smearing and −0.0160 from the dipolar fields between the atoms (without a sample's shape). Half the change in each element's spin–orbit energy is Mg +0.0000, Cr −0.0117, Ni +0.0136. That splits what two elements cause together equally between them, and would add up to the first part if second order were exact. Here the shares add up to +0.0019, which is far from it, so they are at best a rough guide to which element causes the anisotropy.", "Orbital moments are means over a site's atoms, projected on orthogonalised (Löwdin) atomic orbitals, in second variation, and positive where parallel to the atom's spin.", "The anisotropy field 2|K|/M would be 4.9 T, but no field, magnetic hardness or energy product is given as a value where μ₀M is under 0.2 T.", "The elements' parts nearly cancel, so second variation may be far off a self-consistent result.", "The dipolar part is summed over the spin density of the run without spin–orbit coupling. It leaves out each atom's field on itself, taking an atom to be all the points that lie nearest to it. With touching spheres as the atoms, it would be −0.0161 meV per magnetic atom, in place of −0.0160.", "In its projected form, r²SCAN sees the spin density only along the direction that is being tested, so a tilt of the spins away from that direction has no exchange field.", "By the DFT code's own check, second variation's spin–orbit part may be off even in sign, through terms of higher order in the coupling or too coarse a k-mesh.", "The finest k-mesh has 3,456 points. The directions' energies are summed on it by tetrahedra, which have no smearing but converge more slowly with the k-mesh. The density, the spin and orbital moments and the elements' shares have a Gaussian smearing of 0.1 eV. The PAW data and the cutoff, of 528 eV, are the defaults of the DFT code."]}, "run_times": {"this_property": ["r²SCAN single point (8 atoms, 432 k-points, spin-polarised): 14 s on 4 vCPUs (Intel Xeon).", "NumPy and SciPy, dipolar sum over the spin density: 3 s on 4 vCPUs (Intel Xeon).", "r²SCAN single point with force-theorem magnetic anisotropy, continued from the converged state (8 atoms, 432 k-points, 3,456-point k-mesh for the non-self-consistent bands, spin-polarised): 1.9 min on 4 vCPUs (Intel Xeon).", "Together these used 8.6 vCPU-minutes."]}}